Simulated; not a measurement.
{"formula": "Rb2LaPuO6", "space_group": "Fm-3m", "property": "magnetic ordering temperature, exchange couplings and magnons", "method": {"name": "r²SCAN+U (U = 1 eV on Pu) fit to collinear orders' energies, with a classical Monte Carlo", "program": "The DFT code and UppASD 6.0.2", "known_error": "Our tests had too few crystals with such spins to give its error."}, "notes": ["The couplings are from the energies of collinear orders, with the relaxed crystal held. 10 runs were made, in cells of up to 40 atoms. The k-meshes have 16 to 36 points.", "The Curie–Weiss temperature is much rougher than an ordering temperature, and can have the wrong sign where couplings compete.", "With the same couplings, quantum spins S would have mean-field and Curie–Weiss temperatures (S + 1)/S times as large as these classical ones.", "With a U the couplings and magnons may still be too strong. Classical spins order too low, which can hide that in the temperature.", "The remaining notes are on the crystal's structure and ground state.", "With spin–orbit coupling a gap in r²SCAN+U is usually too narrow, so it needn't be nearer the real one than the gap without.", "r²SCAN+U can choose the wrong magnetic order, or give one to a crystal that really has none."], "caution": "Some of these results are doubtful; see the notes after them.", "values": {"neel_temperature_K": null}, "structure": {"cell": {"a": 8.81}, "sites": [["Rb", "8c", 0.25, 0.25, 0.25], ["La", "4a", 0, 0, 0], ["Pu", "4b", 0.5, 0.5, 0.5], ["O", "24e", 0.272, 0, 0]], "relaxed_in": "r²SCAN+U (U = 1 eV on Pu)", "starting_structure": "a calculated one from the Alexandria database"}, "ground_state": {"method": "r²SCAN+U", "program": "dft", "energy_above_hull_meV_per_atom": 2, "magnetic_order": "antiferromagnetic"}, "notes_on_the_results": {"notes": ["Because of the f moments of Pu, none of the figures below is given as a value.", "They are fitted to E = −Σ J e·e over pairs of unit vectors, so a positive J favours parallel spins. There are 2 couplings, out to 8.8 Å, which take in those of longer bonds. Of the couplings, 1 is too small to tell from none, and taken as none. The fit misses the energies by 0.02 meV per spin, where those energies span 4.4 meV per spin. The spins are Pu 1.0 μB, as their shares of the net moment when all are parallel. Spin–orbit coupling is left out, and the functional describes the f moments of Pu badly, so what follows may be far from the truth.", "The chief couplings in meV, each with the first atom's number of such neighbours and how their spins lie: Pu–Pu −0.74 (6 at 8.81 Å, opposed).", "All of one atom's couplings add up to: Pu +4.41 meV. In such a sum each counts as positive where it favours this order. In the model, parallel spins lie 4.4 meV per spin above this order, with the structure held.", "In the model this order is stable against every small turn, so no spiral, canting or other order lies lower.", "In a classical Monte Carlo (UppASD) it orders at 13 K, against 17 K in mean field. The order's stiffness depends on distant couplings, which stand in for all longer ones, so the Monte Carlo's figure is rough. The Curie–Weiss temperature is −17 K for these classical spins.", "Magnons, by UppASD's linear spin-wave theory without anisotropy: their band is 8.8 meV wide, and long waves travel at 6.8 km/s. But the long waves depend too much on distant couplings for that to be given as a value.", "The remaining notes are on the crystal's structure and ground state.", "The ground state's moments on plutonium are the spins alone, without the orbital moments that spin–orbit coupling brings. The real moments on plutonium, and their order, may be quite different, or they may vanish."]}, "run_times": {"this_property": ["r²SCAN+U single point, 6 runs (spin-polarised): from 36 s (20 atoms, 36 k-points) to 2.5 min (40 atoms, 16 k-points) on 4 vCPUs (Intel Xeon), summing to 7.0 min.", "r²SCAN+U single point, 4 runs (40 atoms, spin-polarised): from 27 s to 55 s (both of those: 16 k-points) on 16 vCPUs (Intel Xeon), summing to 3.1 min.", "UppASD, classical Heisenberg Monte Carlo temperature scan with the model's ground state and spin waves (2 spins and 6 couplings per cell, supercells of some thousands of spins): 16 s on 16 vCPUs (AMD EPYC).", "Together these used 82 vCPU-minutes."]}}